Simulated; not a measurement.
{"material": "amorphous Al₃₈Zr₃₅Si₂₇ oxide", "family": "optical oxide films and glasses", "design": {"base": "Al", "second": "Zr", "second_percent": 35, "third": "Si", "third_percent": 27, "fourth": null, "fourth_percent": 0}, "nominal_atomic_percent": {"Al": 13.52, "O": 64.41, "Si": 9.61, "Zr": 12.46}, "method": "One cell of this glass, which learned potentials quenched from the melt and DFT then relaxed. One cell's values scatter about the glass's. Springs kept the hot anions from pairing. So fast a quench leaves more disorder than a real glass has, and the composition may really crystallise or unmix. VASP then calculated the cells in r²SCAN+rVV10 at one k-point, without spin. A cell counts as relaxed if no force is over 0.15 eV/Å. A learned potential proposes how the ions follow a strain or a field, and directions in which it slides are pinned. That can leave one cell's modulus a fifth too high. The moduli are Voigt's averages, an upper bound. Neighbours are counted within 1.32 times the cation's usual distance to its three nearest anions, and their means are over the cations. The mean bond length averages each kind of bond's median. The formation energy is from the elements' crystals and molecules, whose runs had their own cutoff and k-meshes, with no correction. The electrons' responses are plain r²SCAN's. The spectrum is of independent electrons on a finer mesh, with the empty bands raised by HSE06's shift. Tauc's line is fitted where α is 30,000 to 200,000 per cm, and no gap is given where it ends well below the cells' lowest transitions. The index is at 633 nm, from ε∞ in a finite field, with that spectrum's dispersion.", "check_against_measurements": {"summary": "Against measurements on dense films and bulk glasses of oxides and oxynitrides, this method's mean error, and its root-mean-square error in a change, were: density 1% low and 5% (45 cases); Young's modulus 18% low and 21% (29 cases); index 1% high and 3% (34 cases); dielectric constant κ 3% low and 37% (76 cases); Tauc gap 13% low and 23% (31 cases, and 1 with no value). Over amorphous materials of all sorts, they were 1% high and 2% for 50 bond lengths, and 1% high and 13% for 53 coordination numbers. No formation energy or thermal conductivity was compared.", "properties": {"density": {"bar": "met", "least_change_taken_as_resolved": "12%"}, "Young's modulus": {"bar": "missed, with an error in a change of 21% (23% among films), against a bar of 11% and 64% for predicting no change", "least_change_taken_as_resolved": "26%"}, "refractive index": {"bar": "missed, with an error in a change of 4.1% among films, against a bar of 3.5% and 19% for predicting no change", "least_change_taken_as_resolved": "7%"}, "dielectric constant κ": {"bar": "missed, with an error in a change of 37% (45% among films), against a bar of 15% and 90% for predicting no change", "least_change_taken_as_resolved": "57%"}, "Tauc gap": {"bar": "missed, with an error in a change of 23%, against a bar of 9% and 39% for predicting no change", "least_change_taken_as_resolved": "26%"}, "mean bond length": {"bar": "missed, with an error in a change of 2.7% among films, against a bar of 2% and 22% for predicting no change", "least_change_taken_as_resolved": "4%"}, "mean coordination number": {"bar": "missed, with an error in a change of 13% (15% among films), against a bar of 10% and 69% for predicting no change", "least_change_taken_as_resolved": "17%"}}}, "known_limit": "In the comparison with measurements, five of nine films with much La or Zr had a calculated κ of 1.6 to 1.8 times the measured one, though two of LaLuO₃ had a third too little. So a rise in κ that comes from adding either may not be real.", "atoms_in_the_cell": {"Al": 14, "O": 67, "Si": 10, "Zr": 13}, "density_g_per_cm3": 3.742, "youngs_modulus_gpa": 111.774, "mean_coordination": 5.0, "mean_bond_length_angstrom": 1.918, "formation_energy_ev_per_atom": -3.251, "static_dielectric_constant": 11.474, "refractive_index": 1.82, "tauc_gap_ev": 5.269, "bulk_modulus_gpa": 86.496, "shear_modulus_gpa": 43.504, "electronic_dielectric_constant": 3.234, "hse06_gap_between_levels_at_gamma_ev": 4.909, "failures": [], "structure_from_the_learned_potential": {"cubic_cell_side_angstrom": 10.931, "positions_angstrom": {"Al": [[0.756, 9.733, 7.283], [8.43, 5.649, 5.556], [8.482, 4.686, 0.266], [3.146, 5.025, 4.158], [3.361, 4.096, 7.052], [6.012, 7.08, 6.164], [3.473, 9.397, 6.677], [2.922, 1.2, 8.11], [6.119, 3.296, 1.936], [0.758, 3.222, 7.161], [3.421, 6.106, 9.604], [0.061, 1.197, 9.206], [1.922, 0.125, 10.912], [3.534, 7.749, 4.123]], "O": [[1.511, 10.322, 3.119], [10.677, 10.546, 8.468], [6.451, 7.445, 1.871], [6.544, 5.504, 5.513], [6.186, 1.431, 4.829], [3.573, 8.264, 2.475], [2.083, 4.266, 0.982], [7.045, 4.722, 1.42], [2.905, 9.178, 4.955], [9.359, 3.242, 1.141], [5.23, 2.771, 9.797], [10.768, 3.95, 8.694], [6.692, 3.463, 7.536], [7.808, 7.606, 6.302], [1.559, 1.91, 2.909], [7.835, 3.495, 9.996], [4.688, 10.609, 6.107], [10.052, 2.888, 6.561], [5.351, 10.091, 0.423], [1.682, 4.763, 6.917], [6.046, 3.853, 3.568], [9.435, 8.501, 9.801], [1.75, 5.791, 9.697], [8.207, 6.379, 3.79], [7.057, 0.597, 9.948], [1.511, 2.473, 5.66], [10.48, 3.058, 3.885], [8.611, 5.298, 7.376], [10.162, 6.111, 5.287], [9.973, 8.44, 1.549], [4.438, 3.062, 1.401], [4.114, 5.08, 8.299], [7.772, 5.935, 10.06], [6.618, 1.783, 1.294], [4.329, 7.627, 9.592], [8.599, 0.515, 2.269], [4.016, 5.333, 2.626], [10.614, 6.49, 8.389], [2.6, 6.492, 4.919], [3.743, 0.815, 3.84], [10.668, 5.762, 2.459], [10.298, 5.221, 10.847], [5.237, 7.363, 4.512], [3.833, 2.451, 7.316], [8.22, 10.141, 6.94], [4.342, 5.261, 10.887], [8.84, 9.184, 4.474], [2.469, 10.523, 7.571], [8.898, 1.247, 5.023], [0.625, 10.422, 5.64], [9.378, 10.604, 10.919], [1.313, 1.941, 8.213], [8.221, 3.806, 5.119], [5.876, 10.202, 3.639], [4.114, 4.253, 5.427], [3.298, 0.686, 9.798], [0.613, 8.118, 4.306], [9.267, 1.587, 9.095], [4.875, 8.254, 7.106], [0.933, 9.561, 10.912], [10.219, 8.436, 6.794], [6.275, 6.5, 8.027], [1.697, 4.249, 3.646], [6.915, 8.713, 8.964], [3.086, 0.408, 1.321], [1.86, 8.244, 7.104], [0.68, 1.347, 10.812]], "Si": [[0.23, 5.375, 9.441], [5.017, 0.279, 4.696], [10.288, 9.218, 0.148], [5.552, 7.886, 8.6], [8.833, 8.912, 6.101], [1.326, 9.561, 4.523], [9.412, 2.732, 5.073], [1.167, 2.832, 4.186], [3.653, 4.48, 1.224], [2.52, 0.609, 2.804]], "Zr": [[5.288, 8.984, 1.982], [6.38, 5.964, 3.173], [9.953, 7.388, 3.263], [5.915, 4.439, 9.309], [7.893, 0.027, 3.915], [8.479, 7.004, 8.6], [6.023, 3.423, 5.547], [8.459, 1.471, 0.41], [8.432, 10.353, 8.99], [0.242, 4.108, 1.696], [8.687, 3.399, 8.136], [0.807, 6.693, 6.366], [5.053, 1.077, 10.904]]}}, "structure_relaxed_by_dft": {"cubic_cell_side_angstrom": 10.897, "positions_angstrom": {"Al": [[0.753, 9.708, 7.267], [8.391, 5.62, 5.542], [8.46, 4.685, 0.273], [3.127, 5.016, 4.144], [3.355, 4.102, 7.035], [5.98, 7.057, 6.156], [3.457, 9.366, 6.659], [2.928, 1.212, 8.077], [6.106, 3.262, 1.945], [0.756, 3.212, 7.14], [3.416, 6.099, 9.577], [0.076, 1.19, 9.193], [1.942, 0.113, 10.885], [3.512, 7.736, 4.104]], "O": [[1.484, 10.308, 3.105], [10.642, 10.511, 8.454], [6.411, 7.419, 1.866], [6.509, 5.48, 5.512], [6.175, 1.418, 4.807], [3.526, 8.235, 2.452], [2.082, 4.249, 0.962], [7.017, 4.693, 1.414], [2.887, 9.163, 4.933], [9.326, 3.233, 1.142], [5.225, 2.776, 9.769], [10.735, 3.935, 8.669], [6.671, 3.443, 7.519], [7.781, 7.578, 6.295], [1.566, 1.925, 2.874], [7.819, 3.494, 9.964], [4.698, 10.554, 6.088], [10.025, 2.875, 6.534], [5.325, 10.025, 0.335], [1.677, 4.748, 6.898], [6.02, 3.832, 3.567], [9.418, 8.464, 9.768], [1.75, 5.78, 9.67], [8.163, 6.355, 3.787], [7.046, 0.618, 9.917], [1.519, 2.459, 5.642], [10.442, 3.031, 3.868], [8.572, 5.271, 7.357], [10.118, 6.083, 5.28], [9.929, 8.411, 1.547], [4.427, 3.042, 1.406], [4.109, 5.09, 8.267], [7.741, 5.928, 10.033], [6.6, 1.74, 1.323], [4.324, 7.618, 9.595], [8.629, 0.521, 2.269], [4.003, 5.319, 2.618], [10.581, 6.472, 8.351], [2.58, 6.48, 4.903], [3.712, 0.835, 3.858], [10.605, 5.725, 2.455], [10.267, 5.208, 10.814], [5.203, 7.341, 4.513], [3.848, 2.457, 7.283], [8.189, 10.127, 6.901], [4.346, 5.244, 10.849], [8.807, 9.136, 4.449], [2.461, 10.511, 7.534], [8.868, 1.217, 5.014], [0.602, 10.398, 5.627], [9.357, 10.569, 10.883], [1.316, 1.94, 8.196], [8.183, 3.783, 5.104], [5.831, 10.17, 3.584], [4.091, 4.254, 5.409], [3.295, 0.688, 9.758], [0.604, 8.089, 4.301], [9.251, 1.584, 9.072], [4.846, 8.223, 7.097], [0.947, 9.524, 10.884], [10.187, 8.415, 6.775], [6.254, 6.492, 8.013], [1.675, 4.248, 3.633], [6.905, 8.709, 8.928], [3.111, 0.378, 1.326], [1.865, 8.225, 7.091], [0.7, 1.344, 10.799]], "Si": [[0.234, 5.362, 9.409], [5.002, 0.269, 4.672], [10.264, 9.183, 0.146], [5.537, 7.883, 8.591], [8.801, 8.886, 6.078], [1.305, 9.541, 4.506], [9.373, 2.706, 5.053], [1.166, 2.82, 4.169], [3.648, 4.461, 1.217], [2.516, 0.613, 2.793]], "Zr": [[5.234, 8.954, 1.917], [6.333, 5.938, 3.173], [9.903, 7.354, 3.255], [5.917, 4.455, 9.302], [7.862, 0.016, 3.883], [8.464, 6.99, 8.563], [5.985, 3.396, 5.55], [8.451, 1.47, 0.425], [8.412, 10.331, 8.95], [0.247, 4.076, 1.691], [8.659, 3.371, 8.105], [0.807, 6.68, 6.334], [5.068, 1.072, 10.841]]}}, "run_times": ["melt and quench on the learned potential PET-MAD-S 1.6 (with VASP's single points, to correct its pressure), 6 runs (101 to 104 atoms): 5,518 to 9,767 s each on 4 vCPUs (AMD EPYC).", "r²SCAN+rVV10 relaxation in VASP, 6 runs (101 to 104 atoms): 254 to 1,478 s each on 16 vCPUs (AMD EPYC).", "r²SCAN response to a field in VASP, 4 runs (101 to 104 atoms): 679 to 2,104 s each on 16 vCPUs (AMD EPYC, Intel Xeon).", "r²SCAN+rVV10 force constants in VASP, 4 runs (101 to 104 atoms): 412 to 909 s each on 16 vCPUs (AMD EPYC).", "r²SCAN+rVV10 elastic constants in VASP, 6 runs (101 to 104 atoms): 850 to 2,425 s each on 16 vCPUs (AMD EPYC, Intel Xeon).", "HSE06 levels in VASP, 4 runs (101 to 104 atoms): 140 to 198 s each on 16 vCPUs (AMD EPYC, Intel Xeon).", "r²SCAN optical spectrum in VASP, 4 runs (101 to 104 atoms): 480 to 804 s each on 16 vCPUs (AMD EPYC, Intel Xeon)."]}